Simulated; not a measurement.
{"formula": "FeS2", "space_group": "Pa-3", "property": "the elastic constants, and the bulk, shear and Young's moduli, in a hybrid", "method": {"name": "small strains in a hybrid, starting from the crystal as relaxed in r²SCANh", "program": "dft", "run_in": "r²SCANh", "as_run": ["The DFT code strained the relaxed crystal in r²SCANh. Its stresses are corrected for a coarse k-mesh by runs of r²SCAN."], "in_general": "The crystal is strained slightly along each independent direction, in the hybrid that relaxed it and its own magnetic order. Each cell's atoms are relaxed on a coarse k-mesh, and r²SCAN's change of stress on a fine one corrects for that, except in a magnetic or correlated insulator, or where a strain nearly closes r²SCAN's gap. The moduli are Hill's means at 0 K. The DFT code relaxes the crystal and each strained cell's atoms, and gives the stresses. Our own scripts combine them and fit the constants."}, "notes": ["The DFT code strained the relaxed crystal in r²SCANh. Its stresses are corrected for a coarse k-mesh by runs of r²SCAN."], "values": {"bulk_modulus_in_GPa": 142, "shear_modulus_in_GPa": 145, "Young's_modulus_in_GPa": 324}, "structure": {"cell": {"a": 5.415}, "sites": [["Fe", "4a", 0, 0, 0], ["S", "8c", 0.3875, 0.3875, 0.3875]], "relaxed_in": "r²SCANh", "starting_structure": "a measured one from the Crystallography Open Database"}, "notes_on_the_results": {"notes": ["Elastic constants in GPa (atoms relaxed under strains of about 1%): C₁₁ = 387, C₁₂ = 19.9, C₄₄ = 123.", "A polycrystal, by Hill's mean: bulk modulus 142 GPa, shear modulus 145 GPa, Young's modulus 324 GPa, Poisson's ratio 0.12.", "Held at the hybrid's lattice and not its own, and with its atoms relaxed, r²SCAN gives a bulk modulus of 150 GPa and a shear modulus of 142 GPa."]}, "run_times": {"this_calculation": ["r²SCAN relaxation in a fixed cell for the elastic constants (12 atoms, 108 k-points, 4 steps): 16 s on 4 vCPUs (AMD EPYC).", "r²SCAN relaxation in a fixed cell for the elastic constants, 2 runs (12 atoms, 108 k-points, 5 steps): 27 to 34 s each on 16 vCPUs (AMD EPYC).", "r²SCANh relaxation in a fixed cell for the elastic constants, 2 runs (12 atoms, 32 k-points, 3 steps): 98 s to 2.2 min each on 16 vCPUs (AMD EPYC).", "r²SCAN single point for the elastic constants, 4 runs (12 atoms): from 8 s (32 k-points) to 14 s (108 k-points) on 4 vCPUs, summing to 44 s.", "Together these used 81 vCPU-minutes."]}}